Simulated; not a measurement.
{"formula": "Hf4CoGa3", "space_group": "Pmm2", "property": "magnetic moments under pressure", "method": {"name": "r²SCAN, from cells of slightly less and more volume with the shape and atoms relaxed, at 0 K", "program": "dft", "known_error": "In our tests of r²SCAN on three strongly magnetic metals, the net moment's fall with pressure was within 12% of the measured one in two of them, but three times too small in YFe₂, and in 29 crystals whose d ln m/d ln V was 1 or more, another meta-GGA found no magnetic order in half, and typically differed by a factor of two in the rest."}, "notes": ["The values leave out spin–orbit coupling.", "The remaining notes are on the crystal's structure and ground state.", "r²SCAN puts the magnetic metals Cr, Fe and Co too low in energy beside many of their compounds, so one that has been made can seem unstable, most of all where that element is among its competing phases."], "caution": "The crystal's structure or ground state is in some doubt; see the notes after the results.", "structure": {"cell": {"a": 3.707, "b": 3.842, "c": 10.065}, "sites": [["Hf", "1a", 0, 0, 0], ["Hf", "1b", 0, 0.5, 0.3058], ["Hf", "1c", 0.5, 0, 0.5149], ["Hf", "1d", 0.5, 0.5, 0.7955], ["Co", "1a", 0, 0, 0.7434], ["Ga", "1b", 0, 0.5, 0.5808], ["Ga", "1c", 0.5, 0, 0.2358], ["Ga", "1d", 0.5, 0.5, 0.0777]], "relaxed_in": "r²SCAN", "starting_structure": "a calculated one from the Alexandria database"}, "values": {"log_moment_slope_with_log_volume": 3.0, "hydrostatic_bulk_modulus_GPa": 131}, "ground_state": {"method": "r²SCAN", "program": "dft", "energy_above_hull_meV_per_atom": 71, "magnetic_order": "antiferromagnetic"}, "notes_on_the_results": {"notes": ["With 2% less and more volume (steps of 0.02 in ln V), and the shape and atoms relaxed, in the same magnetic order, the pressure changes by +2.73 and −2.52 GPa, which is a bulk modulus of 131 GPa. Each 1% of volume changes a by 0.46%, b by 0.26% and c by 0.28%.", "The integral of the spin density's size, which is 0.22 μB per atom, changes by −6.31% when squeezed and by +5.68% when stretched, so d ln m/d ln V is 3.00.", "The remaining notes are on the crystal's structure and ground state.", "Only some starts reach its moments, and DFT often gives such a metal moments that the real one lacks, so this one's may not be real."]}, "run_times": {"this_property": ["r²SCAN relaxation in a fixed cell, 8 runs (16 atoms, 320 k-points, spin-polarised): from 82 s (2 steps) to 9.3 min (5 steps) on 16 vCPUs, summing to 40 min."]}}